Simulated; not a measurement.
{"formula": "Ca2MgAsP", "space_group": "Cmc2_1", "property": "large polarons", "method": {"name": "r²SCAN, by Fröhlich's model and Feynman's solution of it, from the band masses, the Born charges and the vibrations at Γ", "program": "dft", "known_error": "In our tests on six simple semiconductors and halides, the electrons' coupling lay within 20% of the value that follows from measurements in five (listed by Devreese, arXiv:cond-mat/0004497) and was half of it in CuCl (whose measured phonon we took from memory), and holes, edges of d or f bands and compounds of Pb, Bi or Po weren't tested."}, "notes": ["Spin–orbit coupling is left out. Where an edge is made of the levels of As, other than s levels, it can change that carrier's mass severalfold, and the other values change with the mass.", "Masses are in electron masses, at the polar phonons' energy from each band edge, and α is the Fröhlich coupling. The model leaves out short-range forces, which can trap a carrier whatever its α.", "Here k is in the reciprocal vectors of the cell that is given.", "The remaining notes are on the crystal's structure and ground state.", "The gap in r²SCAN is typically 20 to 30% too narrow, by our tests."], "values": {"electron_frohlich_coupling": 0.93, "electron_polaron_binding_meV": 32, "electron_polaron_mass_m_e": 0.48, "hole_frohlich_coupling": 1.53, "hole_polaron_binding_meV": 54, "hole_polaron_mass_m_e": 1.8, "mean_longitudinal_polar_phonon_meV": 34}, "structure": {"cell": {"a": 4.219, "b": 15.943, "c": 7.286}, "sites": [["Ca", "4a", 0, 0.0388, 0], ["Ca", "4a", 0, 0.2051, 0.35], ["Mg", "4a", 0, 0.4016, 0.1576], ["As", "4a", 0, 0.4375, 0.7951], ["P", "4a", 0, 0.1755, 0.7465]], "relaxed_in": "r²SCAN", "starting_structure": "a calculated one from the Open Quantum Materials Database"}, "ground_state": {"method": "r²SCAN", "program": "dft", "energy_above_hull_meV_per_atom": 0, "magnetic_order": "none"}, "notes_on_the_results": {"notes": ["ε∞ is 7.42 and ε₀ is 14.5, and 1/ε∞ − 1/ε₀, as a mean over directions, is 0.0658. The longitudinal polar modes that screen most lie between 22 and 47 meV.", "Electrons, at the zone-boundary point k = (0, 1, 0): the conductivity mass is 0.39, and α uses ⟨√m⟩² = 0.49. Summed over the polar modes, α is 0.93, and with a mean phonon of 34 meV the length √(ħ/2mω) is 15.0 Å. The polaron is bound by 32.4 meV, and its mass is 0.48. With the band's anisotropy, the coupling is taken to add to the polaron's mass as α = 1.20 would in a round band. By direction and band, the masses run from about 0.17 to 1.0 or more, so one mass stands for them only roughly.", "Holes, at Γ: the conductivity mass is 1.3, and α uses ⟨√m⟩² = 1.3. Summed over the polar modes, α is 1.53, and with a mean phonon of 34 meV the length √(ħ/2mω) is 9.1 Å. The polaron is bound by 53.7 meV, and its mass is 1.8."]}, "run_times": {"this_property": ["r²SCAN DFPT Γ-point phonons, permittivity and Born charges with their ground state (10 atoms, 60 k-points, further k-points of its own for the field's response): 48 s on 16 vCPUs (Intel Xeon).", "r²SCAN single point with band energies, 2 runs (10 atoms, 48 k-points, bands at 56 k-points): 47 to 48 s each on 4 vCPUs (Intel Xeon).", "Together these used 19 vCPU-minutes."]}}